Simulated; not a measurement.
{"formula": "AgBi3O6", "space_group": "P2/m", "property": "Bader charges", "method": {"name": "r²SCAN, with Bader's analysis of the density", "program": "our DFT code", "known_error": "In our tests on over 100 crystals, our DFT code's and VASP's mean charges of an element differed by 0.01 e in the median, and by about 0.3 e at most, in perchlorates, where our DFT code's match a calculation with all the electrons."}, "notes": ["Sites are numbered by element in the order of the structure's list, and are given only where an element's atoms differ by 0.05 e or more.", "A Bader charge is not an oxidation state: in a salt it's usually smaller, and in an alloy it also counts how the atoms share the space.", "Our own script averages the atoms' charges, and gives any maximum of the density on a bond between two like atoms of a non-metal or metalloid to those atoms.", "The values leave out spin–orbit coupling.", "The remaining notes are on the crystal's structure and ground state.", "r²SCAN puts Cu's and Ag's filled d levels too high, so such a compound's gap is typically 0.8 to 1.5 eV too narrow, and can close."], "structure": {"cell": {"a": 3.955, "b": 5.677, "c": 6.953, "beta": 101.26}, "sites": [["Ag", "1a", 0, 0, 0], ["Bi", "1c", 0, 0, 0.5], ["Bi", "2n", 0.3827, 0.5, 0.2371], ["O", "2l", 0.5, 0.2672, 0.5], ["O", "4o", 0.0799, 0.243, 0.8051]], "relaxed_in": "r²SCAN", "starting_structure": "a calculated one, made by putting other elements into a structure from the Materials Project or the Crystallography Open Database and relaxing it with the learned potential PET-OMat"}, "values": {"mean_charges_e": {"Ag": 1.11, "Bi": 1.95, "O": -1.16}, "charges_of_unlike_sites_e": {"Bi1": 2.01, "Bi2": 1.92, "O1": -1.24, "O2": -1.12}, "mean_basin_volumes_Å3": {"Ag": 17.3, "Bi": 18.2, "O": 13.5}}, "ground_state": {"method": "r²SCAN", "program": "our DFT code", "energy_above_hull_meV_per_atom": 49, "magnetic_order": "none"}, "notes_on_the_results": {"notes": ["The remaining notes are on the crystal's structure and ground state.", "The crystal's relaxation began in space group P-1 with 10 atoms in the primitive cell, and ended within 0.03 Å of the higher symmetry of space group P2/m.", "Another structure of this formula, one from Alexandria in space group P2_1/c, lies 11 meV per atom below the crystal."]}, "run_times": {"this_property": ["Our DFT code, r²SCAN single point with Bader charges (10 atoms, 300 k-points): 22 s on 4 vCPUs (AMD EPYC)."]}}